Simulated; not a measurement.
{"formula": "Sr2Rh3PtSb4", "space_group": "P-4m2", "property": "electric field gradients and quadrupole couplings", "method": {"name": "r²SCAN", "program": "dft", "known_error": "These runs use's own PAW data, which differ from the ground state's."}, "notes": ["The gradients are for atoms at rest. Vzz is the tensor's principal value of largest size. A coupling is the size of eQVzz/h, for the isotope's tabulated quadrupole moment Q (Stone, IAEA, INDC(NDS)-0833, 2021). A site's number counts its element's sites in the structure's order.", "Spin–orbit coupling is left out, which can move the gradients at and beside Pt and Sb. In our tests it moved some heavy elements' by next to nothing, and Bi's in Bi₂Se₃ by over half.", "We haven't compared a gradient at Pt with measurement, so the known error doesn't cover it."], "structure": {"cell": {"a": 4.642, "c": 10.398}, "sites": [["Sr", "2g", 0, 0.5, 0.248], ["Rh", "1a", 0, 0, 0], ["Rh", "2g", 0, 0.5, 0.6197], ["Pt", "1b", 0.5, 0.5, 0], ["Sb", "1c", 0.5, 0.5, 0.5], ["Sb", "1d", 0, 0, 0.5], ["Sb", "2g", 0, 0.5, 0.8718]], "relaxed_in": "r²SCAN", "starting_structure": "a calculated one from the Alexandria database"}, "values": {"sites": {"Sr": {"Vzz_1e21_V_per_m2": 0.55, "asymmetry": 0.04, "isotope": "87Sr", "quadrupole_coupling_size_MHz": 4.08, "highest_NQR_line_MHz": 0.68}, "Rh1": {"Vzz_1e21_V_per_m2": 1.7, "asymmetry": 0.0}, "Rh2": {"Vzz_1e21_V_per_m2": -3.63, "asymmetry": 0.0}, "Pt": {"Vzz_1e21_V_per_m2": 5.43, "asymmetry": 0.0, "Vzz_axis": "along c"}, "Sb1": {"Vzz_1e21_V_per_m2": -18.1, "asymmetry": 0.0, "isotope": "121Sb", "quadrupole_coupling_size_MHz": 238, "highest_NQR_line_MHz": 71.3}, "Sb2": {"Vzz_1e21_V_per_m2": -18.6, "asymmetry": 0.0, "isotope": "121Sb", "quadrupole_coupling_size_MHz": 245, "highest_NQR_line_MHz": 73.4}, "Sb3": {"Vzz_1e21_V_per_m2": 5.05, "asymmetry": 0.09, "isotope": "121Sb", "quadrupole_coupling_size_MHz": 66.3, "highest_NQR_line_MHz": 19.9}}}, "ground_state": {"method": "r²SCAN", "program": "dft", "energy_above_hull_meV_per_atom": 32, "magnetic_order": "none"}, "notes_on_the_results": {"notes": ["By Löwdin's projections in the DFT code, Pt's d orbitals hold 9.12 electrons, and dxy + dx²−y² − (dxz + dyz)/2 − dz² is −0.05, with z along the axis of Vzz. These counts move charge from anions to cations, so they compare only between sites with like neighbours, and to about 0.03 electron. A positive imbalance makes Vzz more positive, but uneven p orbitals, which aren't counted, often outweigh it.", "The gradient at Pt is what is left of large parts that cancel.", "At Sr, Rh1, Rh2, Sb1, Sb2 and Sb3, a coarser mesh of k-points may change the gradient by up to a quarter, or by 0.04 × 10²¹ V/m² where it is small."]}, "run_times": {"this_property": ["r²SCAN single point with electric field gradients (10 atoms, 1,800 k-points): 1.7 min on 4 vCPUs (Intel Xeon).", "r²SCAN single point with electric field gradients on a coarser k-mesh as a check (10 atoms, 800 k-points): 96 s on 4 vCPUs (Intel Xeon).", "r²SCAN single point (10 atoms, 384 k-points): 42 s on 4 vCPUs (AMD EPYC).", "Together these used 16 vCPU-minutes."]}}